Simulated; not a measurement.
{"formula": "AgInSe2", "space_group": "I-42d", "property": "point defect", "of": {"defect": "Se vacancy"}, "method": {"name": "DD-RSH-CAM supercell at one k-point, with the atoms held where r²SCAN+rVV10 left them after a search in PBEsol, and corrected for its size", "program": "VASP 6.6.1, with our DFT code for the band gap and the permittivities, and pydefect 0.10.1 for the correction", "known_error": "Seven anion vacancies' levels were 0.2 eV from measured ones on average."}, "notes": ["Those differ slightly, which adds to the error of any difference between the runs, and can by itself fail a check.", "The remaining notes are on the crystal's structure and ground state.", "r²SCAN+rVV10 puts Cu's and Ag's filled d levels too high, so such a compound's gap is typically 0.6 to 1.1 eV too narrow, and can close."], "caution": "Some of these results are doubtful; see the notes after them.", "values": {"host_band_gap_eV": 1.3, "stable_charges": [2, 0], "transition_levels": [{"charges": "+2/0", "above_valence_band_eV": 0.51, "below_conduction_band_eV": 0.79}]}, "structure": {"cell": {"a": 6.117, "c": 11.803}, "sites": [["Ag", "4a", 0, 0, 0], ["In", "4b", 0, 0, 0.5], ["Se", "8d", 0.2555, 0.25, 0.125]], "relaxed_in": "r²SCAN+rVV10", "starting_structure": "a measured one from the Crystallography Open Database"}, "ground_state": {"method": "r²SCAN+rVV10", "program": "our DFT code", "energy_above_hull_meV_per_atom": 0, "magnetic_order": "none"}, "notes_on_the_results": {"notes": ["Charges from +2 to −2 were calculated, in a supercell of 48 atoms whose images lie 11.3 Å apart. There, at one mean-value k-point, away from Γ, VASP relaxed 13 defect structures with PBEsol, and then, with r²SCAN+rVV10, the best at each charge that the defect held. A relaxation stops, often at its first step in the second functional, once it is predicted to gain under 4 meV more in the first or 8 meV in the second, and that gain is counted. One that runs out of steps may have up to 50 meV left. The size correction (after Kumagai and Oba) uses a static permittivity of 10.5 to 11.1 by axis, from our DFT code's perturbation theory with r²SCAN. That functional gives this crystal a direct gap of only 0.41 eV, so the permittivity is a rough one, from a coarse k-mesh that avoids the points of high symmetry.", "VASP then ran DD-RSH-CAM on five of the defect's structures and on the perfect cell, with the atoms held. Those are the states that were stable in r²SCAN or might become so, and the hybrid hasn't tested any other charge. The valence-band top is the perfect cell's highest level, moved by r²SCAN's step from its k-point to the true top, and the gap of 1.3 eV is DD-RSH-CAM's by our DFT code. DD-RSH-CAM's share of exact exchange falls from 100% at short range to 12% at long range, which is the inverse of the crystal's electronic permittivity, and is half way between at 0.4 Å.", "As the Fermi level rises through the gap, the defect's charge goes from +2 to 0. (+2/0) lies 0.51 eV above the valence-band top and 0.79 eV below the conduction-band bottom. It takes more than one electron at once (negative U), and there the charge +1 lies at most 0.51 eV higher (as 0 with a free hole). No negative state was found to be stable in the gap (though the crossing (0/−1) lies only 0.41 eV inside the conduction band).", "Counting from the valence-band top, the study from r²SCAN+rVV10's energies, in HSE06's gap of 0.9 eV, has (+2/0) at 0.17 eV. That puts (+2/0) 0.76 eV below HSE06's conduction-band bottom.", "At a charge of +2, its 2 nearest In (at first 2.60 Å away) move about 0.9 Å outwards, and its 2 nearest Ag (at first 2.64 Å away) move about 0.65 Å outwards. At a charge of 0, its 2 nearest In (at first 2.60 Å away) move about 0.55 Å inwards, and its 2 nearest Ag (at first 2.64 Å away) move about 0.6 Å outwards."]}, "run_times": {"this_property": ["Our DFT code, r²SCAN DFPT permittivity and Born charges with their ground state (8 atoms, 200 k-points, further k-points of its own for the field's response): 52 s on 16 vCPUs (AMD EPYC).", "Our DFT code, RPA@r²SCAN dielectric matrix at one q-point with its ground state (8 atoms, 4 k-points, 921 empty bands, 150 eV screening cutoff): 22 s on 16 vCPUs (AMD EPYC).", "Our DFT code, DD-RSH-CAM single point (8 atoms, 75 k-points): 71 s on 16 vCPUs (AMD EPYC).", "Our DFT code, r²SCAN single point, 2 runs (8 atoms): 8 s (75 k-points) and 14 s (200 k-points) on 4 vCPUs.", "Our DFT code, r²SCAN single point with band energies, 3 runs (8 atoms, 5×5×5 k-mesh): from 10 s (bands at 3 k-points) to 20 s (bands at 70 k-points) on 4 vCPUs (AMD EPYC), summing to 40 s.", "Our DFT code, HSE06 single point, 2 runs (8 atoms, 75 k-points): 35 to 37 s each on 16 vCPUs (AMD EPYC).", "Our DFT code, r²SCAN DFPT permittivity and Born charges with their ground state (8 atoms, 75 k-points): 2.3 min on 16 vCPUs (AMD EPYC).", "Our DFT code, r²SCAN DFPT Γ-point phonons with their ground state (8 atoms, 75 k-points): 11 min on 16 vCPUs (AMD EPYC).", "pydefect, finite-size charge corrections, 19 runs: 2 to 3 s each on 4 vCPUs, summing to 46 s.", "Its runs, timed or not, include those on the perfect crystal, and the semilocal search for the defect's structures."]}}